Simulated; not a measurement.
{"formula": "La2NiCoO6", "space_group": "R-3", "property": "infrared spectrum", "method": {"name": "r²SCAN+U (U = 2.4 eV on Ni and 2.3 eV on Co), from the harmonic vibrations at Γ and the Born charges, with those charges from Berry phases, and with the electronic permittivity in HSE06", "program": "dft", "known_error": "In our tests of r²SCAN on 200 measured infrared and Raman lines of 41 crystals, half of the frequencies were within 1.6% and nine in ten within 7%, soft ones worst, but no intensity was compared with a measurement; none of those tests was on a magnet."}, "notes": ["In our tests HSE06's electronic permittivity was 5% below the measured one in MnO, and 7 to 25% below PBEsol+U's in four oxides.", "By symmetry, the optical modes are 4Ag + 4Eg, seen in Raman spectra alone; and 5Au + 5Eu, seen in infrared spectra alone.", "Only a few kinds of bond are examined in naming a mode's motion, so it may also stretch others.", "The lines are at their harmonic, transverse frequencies. Stability away from Γ wasn't calculated. Intensities are areas, averaged over directions and for a mole of the formula as it's written. A relative one has the largest as 100, and is null where symmetry forbids the line. Brackets give the direction of the field that is absorbed. Only the main shares of the kinetic energy are given.", "The remaining notes are on the crystal's structure and ground state.", "In our tests on oxides, the gap in r²SCAN with a U missed measured ones by 0.5 eV on average, and was about as often too wide as too narrow.", "r²SCAN+U can choose the wrong magnetic order, or give one to a crystal that really has none."], "caution": "Some of these results are doubtful; see the notes after them.", "values": {"infrared_active_lines": 10, "strongest_line_cm-1": 584, "its_intensity_km_per_mol": 1962, "total_intensity_km_per_mol": 8519, "highest_polar_longitudinal_frequency_cm-1": 652, "lines": [{"frequency_cm-1": 74, "symmetry": "Eg", "relative_intensity": null, "raman_active": true, "kinetic_energy": "O 82%, La 18%"}, {"frequency_cm-1": 126, "symmetry": "Ag", "relative_intensity": null, "raman_active": true, "kinetic_energy": "La 99%"}, {"frequency_cm-1": 139, "symmetry": "Au (∥ c)", "relative_intensity": 34, "raman_active": false, "kinetic_energy": "La 43%, O 33%"}, {"frequency_cm-1": 165, "symmetry": "Eg", "relative_intensity": null, "raman_active": true, "kinetic_energy": "La 82%, O 18%"}, {"frequency_cm-1": 165, "symmetry": "Eu (⊥ c)", "relative_intensity": 53, "raman_active": false, "kinetic_energy": "La 41%, O 27%, Ni 18%"}, {"frequency_cm-1": 260, "symmetry": "Eu (⊥ c)", "relative_intensity": 12, "raman_active": false, "kinetic_energy": "O 84%"}, {"frequency_cm-1": 261, "symmetry": "Ag", "relative_intensity": null, "raman_active": true, "kinetic_energy": "O 100%"}, {"frequency_cm-1": 276, "symmetry": "Au (∥ c)", "relative_intensity": 23, "raman_active": false, "kinetic_energy": "Ni 70%, O 28%"}, {"frequency_cm-1": 305, "symmetry": "Eu (⊥ c)", "relative_intensity": 45, "raman_active": false, "kinetic_energy": "Ni 52%, O 26%, Co 21%"}, {"frequency_cm-1": 364, "symmetry": "Ag", "relative_intensity": null, "raman_active": true, "kinetic_energy": "O 99%"}, {"frequency_cm-1": 377, "symmetry": "Au (∥ c)", "relative_intensity": 14, "raman_active": false, "kinetic_energy": "Co 60%, O 36%"}, {"frequency_cm-1": 402, "symmetry": "Au (∥ c)", "relative_intensity": 2, "raman_active": false, "kinetic_energy": "O 98%"}, {"frequency_cm-1": 421, "symmetry": "Eg", "relative_intensity": null, "raman_active": true, "kinetic_energy": "O 100%"}, {"frequency_cm-1": 421, "symmetry": "Eu (⊥ c)", "relative_intensity": 88, "raman_active": false, "kinetic_energy": "O 57%, Co 40%"}, {"frequency_cm-1": 466, "symmetry": "Eg", "relative_intensity": null, "raman_active": true, "kinetic_energy": "O 100%", "motion": "stretches Ni–O and Co–O"}, {"frequency_cm-1": 538, "symmetry": "Ag", "relative_intensity": null, "raman_active": true, "kinetic_energy": "O 100%", "motion": "stretches Co–O and Ni–O"}, {"frequency_cm-1": 550, "symmetry": "Au (∥ c)", "relative_intensity": 63, "raman_active": false, "kinetic_energy": "O 86%", "motion": "stretches Co–O and Ni–O"}, {"frequency_cm-1": 584, "symmetry": "Eu (⊥ c)", "relative_intensity": 100, "raman_active": false, "kinetic_energy": "O 87%", "motion": "stretches Co–O and Ni–O"}]}, "structure": {"cell": {"a": 5.495, "c": 13.142}, "sites": [["La", "6c", 0, 0, 0.2503], ["Ni", "3a", 0, 0, 0], ["Co", "3b", 0, 0, 0.5], ["O", "18f", 0.0114, 0.4486, 0.2488]], "relaxed_in": "r²SCAN+U (U = 2.4 eV on Ni and 2.3 eV on Co)", "starting_structure": "a calculated one from the Materials Project"}, "ground_state": {"method": "r²SCAN+U", "program": "dft", "energy_above_hull_meV_per_atom": 0, "magnetic_order": "ferromagnetic"}, "notes_on_the_results": {"notes": ["The second strongest line, at 421 cm⁻¹, is 88% as strong as the strongest, so a small error could make them change places.", "The Born charges, as means over directions and each element's atoms, are 4.35 for La, 2.55 for Ni, 3.07 for Co and −2.39 for O. A line's dipole needn't follow from the mean Born charges, since their principal values run from −3.42 to −1.80 for O."]}, "run_times": {"this_property": ["r²SCAN+U finite-difference Γ-point phonons with their ground state (10 atoms, 6×6×6 k-mesh, spin-polarised): 2.2 min on 16 vCPUs (AMD EPYC).", "r²SCAN+U single point with Berry-phase polarisation (10 atoms, 7×7×7 k-mesh, spin-polarised): 22 s on 4 vCPUs (AMD EPYC).", "r²SCAN+U single point with Berry-phase polarisation, 10 runs (10 atoms, 7×7×7 k-mesh, spin-polarised): 23 to 46 s each on 16 vCPUs (AMD EPYC), summing to 5.6 min.", "HSE06 single point (10 atoms, 4×4×4 k-mesh, spin-polarised): 75 s on 16 vCPUs (AMD EPYC).", "HSE06 DFPT permittivity and Born charges with their ground state (10 atoms, 4×4×4 k-mesh, further k-points of its own for the field's response, spin-polarised): 8.8 min on 16 vCPUs (AMD EPYC).", "Together these used 4.8 vCPU-hours."]}}